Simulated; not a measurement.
{"formula": "Sr2CoIr", "space_group": "R3m", "property": "magnetic ground state among collinear orders", "method": {"name": "r²SCAN+rVV10", "program": "dft", "known_error": "On metals of V to Ni other than oxides and halides in our tests, it told rightly whether a magnet has a net moment or is an antiferromagnet in 82 of 96, made strong magnets' net moments 14% too large on average, and gave moments to 13 of 22 that have no magnetic order. Its competing phases and elements may have used any of our builds. Put on one zero, their energies agreed within 0.13 meV per atom in nine of ten, but about one magnetic run in fifty ended in another state."}, "notes": ["The moments are spins alone, and a site's is that within a sphere whose radius is about 0.4 of its atom's shortest bond.", "A label such as Sr1 counts that element's sites, in the structure's order.", "The values with spin–orbit coupling rest on a further run, with no atom moved and the spins started along c. All the others leave it out.", "r²SCAN puts the magnetic metals Cr, Fe and Co too low in energy beside many of their compounds, so one that has been made can seem unstable, most of all where that element is among its competing phases.", "Plain r²SCAN's moments in the antiferromagnetic metals that we tested were about right where the measured ones are large, but 1 to 2 μB too high where those are about 2 μB or less. Plain r²SCAN also gives moments, small or large, to many metals that have no magnetic order."], "caution": "Some of these results are doubtful; see the notes after them.", "structure": {"cell": {"a": 4.109, "c": 24.706}, "sites": [["Sr", "3a", 0, 0, 0], ["Sr", "3a", 0, 0, 0.1713], ["Co", "3a", 0, 0, 0.4189], ["Ir", "3a", 0, 0, 0.7524]], "relaxed_in": "r²SCAN+rVV10", "starting_structure": "a calculated one from the Alexandria database"}, "values": {"magnetic_order": "antiferromagnetic", "kind_of_order_is_decided_in_this_method": true, "net_moment_μB_per_formula_unit": 0.0, "site_moments_μB": {"Sr1": [0.03, -0.03], "Co": [1.59, -1.59], "Ir": [0.42, -0.42]}, "with_spin_orbit": {"sizes_of_spin_moments_μB": {"Co": 1.59, "Ir": 0.41}}, "without_it_on_the_same_k_points": {"sizes_of_spin_moments_μB": {"Co": 1.58, "Ir": 0.42}}, "list_of_orders": [{"order": "parallel spins", "energy_meV_per_magnetic_atom": 0}, {"order": "the ground state's order (spins opposed in none of the Co–Co pairs at 4.14 Å, none at 7.17 Å and all at 8.41 Å)", "energy_meV_per_magnetic_atom": 3.0}, {"order": "spins opposed in 1/3 of the Co–Co pairs at 4.14 Å, 2/3 at 7.17 Å and 1/6 at 8.41 Å", "energy_meV_per_magnetic_atom": 35}, {"order": "spins opposed in 2/3 of the Co–Co pairs at 4.14 Å, 1/3 at 7.17 Å and 1/3 at 8.41 Å", "energy_meV_per_magnetic_atom": 73}]}, "ground_state": {"method": "r²SCAN+rVV10", "program": "dft", "energy_above_hull_meV_per_atom": 47}, "notes_on_the_results": {"notes": ["By their coarse meshes of k-points, the list's energies can be several meV off.", "Spins are parallel out to 8.22 Å, and opposed in all of the Co–Co pairs at 8.57 Å and in all at 9.50 Å. The spins form alternating (001) layers, 8.2 Å apart.", "This is the lowest state found from eight collinear starts. The list's distances and energies, per Co, are from rougher runs with fewer k-points, on the structure relaxed from parallel spins. With the two compared states relaxed and with the full k-points, this state lies 10.3 meV per Co below parallel spins. The list leaves out further states, from +86 up.", "This order ends lower than in the list, after a relaxation that strains the crystal by up to 2.1%."]}}